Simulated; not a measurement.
{"property": "hyperfine couplings of a paramagnetic defect, as ESR and ENDOR would see them", "host": "monoclinic ZrO₂", "formula": "ZrO2", "defect": "La on a site of Zr next to N on a site of O", "symbol": "La_Zr–N_O", "charge": 3, "spin_S": "1/2", "lies_on": "site 2 of O's 2 kinds (3 Zr at a mean 2.09 Å in the crystal)", "method": "Every coupling is calculated by DFT, and not measured, in the plane-wave PAW program VASP 6.6.1 (a patched build), with the tensors as in Szász, Hornos, Marsman and Gali (Phys. Rev. B 88, 075202). Each is under its method's name: the screened hybrid HSE06; DD-PBE0, an unscreened hybrid with a share of 1/ε∞ = 0.206 of exact exchange (with ε∞ from r²SCAN in our DFT code); the meta-GGA r²SCAN; or the GGA PBEsol. With less exact exchange a trapped carrier tends to spread further. The cell has 144 sites, on r²SCAN's lattice from our DFT code, with the Γ point alone, a cutoff of 400 eV and the PAW files La_GW, N, O and Zr_sv_GW. The starting structure and the spin came from an earlier search over sites, shapes and spins, in r²SCAN and HSE06 in our DFT code. HSE06 relaxed it at that spin, aiming at forces under 0.05 eV/Å. Each method was then made self-consistent at that one structure and spin, from HSE06's orbitals. The contact term includes VASP's perturbative term for the core's polarisation at N and O, which VASP finds with a GGA's potential in every method. It leaves out the frozen core's polarisation at La and Zr. No quadrupole coupling is given for La, as the field gradient there depends too much on the PAW file or on spin–orbit coupling. The calculation is scalar-relativistic, with no spin–orbit coupling, and so has no g shift and no orbital term. It has no vibrations either. Nuclear spins, moments and abundances are from EasySpin's table, after Stone (IAEA INDC(NDS)-0658 and 0650).", "lab_check": "For nuclei other than transition-metal guests' own, the method passed its check against 73 measured couplings of 45 centres: HSE06's median error in a coupling's size was 7%, with 65 within 30%. DD-PBE0's was 7%, r²SCAN's 10% and PBEsol's 19%. HSE06's median error in 16 measured quadrupole couplings' sizes was 8%, and 58 of 71 centres had the point group of their source's model. Signs weren't checked, and many of the measured values were read from abstracts or from others' tables. Another 8 measured centres have no finished calculation.", "known_error": "In tests in HSE06 on a few centres, the largest coupling of the atom with the most spin changed by up to 7% in a cell twice as large (5 centres, in SiC, AlN, Si₃N₄ and HfO₂), by up to 3% with a higher cutoff and finer grids (9 centres), and by under 1% when relaxed further (10). In the first two of those tests, weaker couplings changed by up to 11% and 6%. All of those were at the Γ point. For five more centres in smaller cells of InGaZnO₄, In₂O₃ and ZnO, three of them at a mean-value point, the higher cutoff and finer grids changed none by over 4%. In narrower gaps the spin reaches further, and the errors are larger: for Se⁺ in Si, in PBEsol, 512 sites on a mesh changed the nearest Si's coupling by about 20%, and a weaker one by over a factor of two. Each PAW file was tested on a few small radicals or free ions, against all-electron X2C in PySCF in the same functional, with the coupling's operator by our own code. Each isotope below has VASP's error in a for the worst test with s-like spin, and for the worst with pure p or d spin, whose a comes from polarisation alone, where there was such a test. Those errors are percentages of the all-electron HSE06 value, and a positive one lies on the side away from zero. With p or d spin, much of r²SCAN's and PBEsol's difference from HSE06 in a is this error in the core's treatment, so b and the atoms' spins compare the functionals more fairly. The field gradients weren't tested in that way. Quadrupole couplings of B, Zn, Ga, Ge and In may be somewhat off. Searching 61 defects again, with three times the random moves, found a lower state at 7 of their 183 stable charges (4%).", "definitions": "Couplings are for H = S·A·I, with the state's whole spin S, and include the sign of the isotope's magnetic moment. The isotropic part a is the contact term. The axial part b is half of the dipolar principal value of largest size, so an axial tensor has a + 2b along its axis and a − b across it. At g = 2, 28.0 MHz splits a line by 1 mT. Vzz is the electric field gradient's principal value of largest size, and η is |Vxx − Vyy|/|Vzz|. In the methods other than HSE06, b and Vzz are from the principal values whose axes lie nearest to HSE06's. An atom's spin is the net spin, in electrons, of all the space that is nearer to it than to any other atom, so a vacancy's is shared among its neighbours. The parts by angular momentum are those within its PAW sphere, which misses much of a diffuse orbital and can take in some of a neighbour's. Places are in Å from the defect's middle. They and the axes are in the Cartesian frame of the primitive cell below. A small v is a vacancy.", "notes": ["A small a of Zr is rough, and wasn't used in finding the point group. The couplings were calculated with VASP's fine grid doubled. "], "structure_in_HSE06": {"in_words": "One La lies on a 7-fold site of Zr, with 6 O at 2.21 to 2.43 Å and 1 N at 3.00 Å. One N lies between the sites, with 2 O at 1.34 to 1.36 Å, 2 Zr at 2.54 to 2.58 Å and 1 La at 3.00 Å. A 3-fold site of O is empty, 2.30 Å from the La and 2.25 Å from the N. Those two atoms are 3.00 Å apart.", "atoms_as_element_x_y_z_spin": ["La 0.56 1.23 0.90 0.00", "N -0.38 -1.54 0.18 0.66", "O -0.65 -0.81 1.28 0.15", "O -0.92 -2.76 0.40 0.12", "O 1.42 2.63 2.38 0.00", "O -1.45 2.03 0.40 0.00", "Zr 1.13 -1.39 -1.86 0.00", "O 1.80 2.65 -0.45 0.00", "O 2.05 -0.21 -0.31 0.00", "O 0.13 -0.35 -3.38 0.00", "Zr -2.24 1.54 -1.42 0.00", "O 1.67 -0.15 2.57 0.00", "O -0.64 -2.44 -2.18 0.01", "O 1.76 -2.82 -0.40 0.02", "Zr -2.67 -1.63 1.35 0.00", "O -0.70 2.73 -2.09 0.00", "O 1.23 -2.79 2.23 0.00", "O -2.62 -0.04 -2.74 0.00"]}, "spin_on_all_atoms_by_element": {"HSE06": {"La": 0.0, "N": 0.66, "O": 0.32, "Zr": 0.02}, "DD-PBE0": {"La": 0.0, "N": 0.65, "O": 0.33, "Zr": 0.02}, "r²SCAN": {"La": 0.0, "N": 0.64, "O": 0.33, "Zr": 0.02}, "PBEsol": {"La": 0.0, "N": 0.59, "O": 0.37, "Zr": 0.04}}, "isotopes": {"¹⁴N": {"I": "1", "γ/2π_MHz/T": 3.078, "Q_barn": 0.02044, "natural_abundance_percent": 99.632, "tests_on_radicals": {"with s-like spin": {"all_electron_a_in_HSE06_MHz": 127, "VASP's_error_percent": {"HSE06": 2, "r²SCAN": 13, "PBEsol": 5}}, "with pure p spin": {"all_electron_a_in_HSE06_MHz": 26.2, "VASP's_error_percent": {"HSE06": 6, "r²SCAN": 67, "PBEsol": 22}}, "VASP's_error_in_b_in_HSE06_percent": 3}}, "¹³⁹La": {"I": "7/2", "γ/2π_MHz/T": 6.061, "Q_barn": 0.2, "natural_abundance_percent": 99.91, "tests_on_radicals": {"with pure d spin": "none", "with s-like spin": {"all_electron_a_in_HSE06_MHz": 2920, "VASP's_error_percent": {"HSE06": -8, "r²SCAN": -11, "PBEsol": -17}}, "VASP's_error_in_b_in_HSE06_percent": -2}}, "¹⁷O": {"I": "5/2", "γ/2π_MHz/T": -5.774, "Q_barn": -0.0256, "natural_abundance_percent": 0.038, "tests_on_radicals": {"with s-like spin": {"all_electron_a_in_HSE06_MHz": -275, "VASP's_error_percent": {"HSE06": 3, "r²SCAN": 15, "PBEsol": 6}}, "with pure p spin": {"all_electron_a_in_HSE06_MHz": -58.8, "VASP's_error_percent": {"HSE06": 5, "r²SCAN": 69, "PBEsol": 19}}, "VASP's_error_in_b_in_HSE06_percent": 2}}, "⁹¹Zr": {"I": "5/2", "γ/2π_MHz/T": -3.975, "Q_barn": -0.176, "natural_abundance_percent": 11.22, "tests_on_radicals": {"with pure d spin": {"all_electron_a_in_HSE06_MHz": 241, "VASP's_error_percent": {"HSE06": 16, "r²SCAN": 58}}, "with s-like spin": {"all_electron_a_in_HSE06_MHz": -255, "VASP's_error_percent": {"HSE06": -12, "r²SCAN": -9, "PBEsol": -10}}, "VASP's_error_in_b_in_HSE06_percent": 0}}}, "about_the_shells": "No symmetry was imposed on the runs. The approximate point group has those of the crystal's operations that keep the nearby atoms within 0.07 Å (0.2 Å in a flexible network, if its bonds match), and the main spins and their couplings within 15%, in HSE06 or on a mesh if one was run. Spins and tensors are averaged over it, since the supercell and its k-point often have less symmetry than the defect. Where they split like nuclei by more than that, the group found is too low. A shell is the nuclei of one element that lie about as far from the defect's middle and whose principal values match within about 5% of the largest, by symmetry or by chance. Its values are their mean, and its place, neighbours and axis are those of one of them. Only the defect's own atoms, those with the most spin and the most strongly coupled are given, and none that lies nearly as close to the defect's image in the next cell. The values are for one frozen structure, whose spin can be gathered on fewer atoms than ESR finds. A real centre that hops or tunnels between like distortions shows their average, and one on another of the host's sites may differ.", "approximate_point_group": "C1", "shells": [{"nucleus": "¹⁴N", "count": 1, "role": "the defect's own and the one with the most spin in HSE06", "place_Å": "-0.38 -1.54 0.18", "neighbours": "2 O at 1.34 to 1.36 Å, 2 Zr at 2.54 to 2.58 Å and 1 La at 3.00 Å", "spin_on_each_atom": {"HSE06": 0.66, "DD-PBE0": 0.65, "r²SCAN": 0.642, "PBEsol": 0.589}, "spin_in_its_sphere_in_HSE06": {"s": 0.023, "p": 0.482}, "isotropic_a_MHz": {"HSE06": 42.5, "DD-PBE0": 39.1, "r²SCAN": 58.8, "PBEsol": 24.5}, "core's_part_of_a_in_HSE06_MHz": -40.4, "axial_b_MHz": {"HSE06": 40.9, "DD-PBE0": 40.3, "r²SCAN": 40.8, "PBEsol": 35.7}, "principal_values_in_HSE06_MHz": [124, 2.48, 0.86], "axis_of_b_in_HSE06": "0.87 -0.31 0.39", "quadrupole_coupling_eQVzz/h_MHz": {"HSE06": 4.87, "DD-PBE0": 4.87, "r²SCAN": 4.88, "PBEsol": 4.75}, "η_in_HSE06": 0.38}, {"nucleus": "¹³⁹La", "count": 1, "role": "the defect's own", "place_Å": "0.56 1.23 0.90", "from_the_nearest_atom_with_the_most_spin_Å": 3.0, "neighbours": "6 O at 2.21 to 2.43 Å and 1 N at 3.00 Å", "spin_on_each_atom": {"HSE06": -0.001, "DD-PBE0": -0.001, "r²SCAN": -0.001, "PBEsol": 0.0}, "isotropic_a_MHz": {"HSE06": -3.49, "DD-PBE0": -3.4, "r²SCAN": -4.34, "PBEsol": -3.44}, "axial_b_MHz": {"HSE06": 0.42, "DD-PBE0": 0.42, "r²SCAN": 0.35, "PBEsol": 0.4}, "principal_values_in_HSE06_MHz": [-4.13, -3.69, -2.65], "axis_of_b_in_HSE06": "-0.02 0.92 0.38"}, {"nucleus": "¹⁷O", "count": 1, "place_Å": "-0.65 -0.81 1.28", "from_the_nearest_atom_with_the_most_spin_Å": 1.34, "neighbours": "1 N at 1.34 Å, 2 Zr at 2.19 to 2.44 Å and 1 La at 2.40 Å", "spin_on_each_atom": {"HSE06": 0.151, "DD-PBE0": 0.154, "r²SCAN": 0.153, "PBEsol": 0.162}, "spin_in_its_sphere_in_HSE06": {"s": 0.002, "p": 0.113}, "isotropic_a_MHz": {"HSE06": -16.2, "DD-PBE0": -14.6, "r²SCAN": -25.3, "PBEsol": -6.44}, "core's_part_of_a_in_HSE06_MHz": 21.3, "axial_b_MHz": {"HSE06": -28.3, "DD-PBE0": -28.3, "r²SCAN": -27.9, "PBEsol": -27.8}, "principal_values_in_HSE06_MHz": [-72.8, 13.3, 10.8], "axis_of_b_in_HSE06": "0.84 -0.30 0.45", "quadrupole_coupling_eQVzz/h_MHz": {"HSE06": -11.8, "DD-PBE0": -11.7, "r²SCAN": -11.7, "PBEsol": -10.9}, "η_in_HSE06": 0.42}, {"nucleus": "¹⁷O", "count": 1, "place_Å": "-0.92 -2.76 0.40", "from_the_nearest_atom_with_the_most_spin_Å": 1.36, "neighbours": "1 N at 1.36 Å and 3 Zr at 2.30 to 2.36 Å", "spin_on_each_atom": {"HSE06": 0.123, "DD-PBE0": 0.125, "r²SCAN": 0.126, "PBEsol": 0.135}, "spin_in_its_sphere_in_HSE06": {"s": 0.002, "p": 0.092}, "isotropic_a_MHz": {"HSE06": -14.7, "DD-PBE0": -13.4, "r²SCAN": -22.7, "PBEsol": -6.68}, "core's_part_of_a_in_HSE06_MHz": 17.3, "axial_b_MHz": {"HSE06": -23.7, "DD-PBE0": -23.8, "r²SCAN": -23.7, "PBEsol": -23.8}, "principal_values_in_HSE06_MHz": [-62.2, 10.2, 7.8], "axis_of_b_in_HSE06": "0.85 -0.33 0.40", "quadrupole_coupling_eQVzz/h_MHz": {"HSE06": -12.2, "DD-PBE0": -12.1, "r²SCAN": -12.2, "PBEsol": -11.3}, "η_in_HSE06": 0.44}, {"nucleus": "⁹¹Zr", "count": 1, "place_Å": "0.71 -4.34 0.84", "from_the_nearest_atom_with_the_most_spin_Å": 3.08, "neighbours": "7 O at 2.04 to 2.31 Å", "spin_on_each_atom": {"HSE06": 0.01, "DD-PBE0": 0.01, "r²SCAN": 0.011, "PBEsol": 0.014}, "spin_in_its_sphere_in_HSE06": {"s": 0.003, "p": 0.001, "d": 0.005}, "isotropic_a_MHz": {"HSE06": -15.4, "DD-PBE0": -16.3, "r²SCAN": -15.6, "PBEsol": -18.2}, "axial_b_MHz": {"HSE06": -2.39, "DD-PBE0": -2.46, "r²SCAN": -2.46, "PBEsol": -2.93}, "principal_values_in_HSE06_MHz": [-20.2, -13.2, -12.9], "axis_of_b_in_HSE06": "0.72 -0.68 0.16", "quadrupole_coupling_eQVzz/h_MHz": {"HSE06": -35.9, "DD-PBE0": -35.8, "r²SCAN": -35.0, "PBEsol": -35.0}, "η_in_HSE06": 0.39}, {"nucleus": "¹⁷O", "count": 1, "place_Å": "1.76 -2.82 -0.40", "from_the_nearest_atom_with_the_most_spin_Å": 2.56, "neighbours": "4 Zr at 2.11 to 2.29 Å", "spin_on_each_atom": {"HSE06": 0.017, "DD-PBE0": 0.017, "r²SCAN": 0.018, "PBEsol": 0.02}, "spin_in_its_sphere_in_HSE06": {"s": 0.001, "p": 0.013}, "isotropic_a_MHz": {"HSE06": -9.28, "DD-PBE0": -9.21, "r²SCAN": -10.3, "PBEsol": -9.13}, "core's_part_of_a_in_HSE06_MHz": 2.05, "axial_b_MHz": {"HSE06": -2.95, "DD-PBE0": -2.99, "r²SCAN": -3.24, "PBEsol": -3.28}, "principal_values_in_HSE06_MHz": [-15.2, -6.36, -6.3], "axis_of_b_in_HSE06": "0.79 -0.49 -0.36", "quadrupole_coupling_eQVzz/h_MHz": {"HSE06": -0.9, "DD-PBE0": -0.89, "r²SCAN": -0.89, "PBEsol": -0.86}, "η_in_HSE06": 0.51}, {"nucleus": "⁹¹Zr", "count": 1, "place_Å": "-2.67 -1.63 1.35", "from_the_nearest_atom_with_the_most_spin_Å": 2.58, "neighbours": "7 O at 2.02 to 2.30 Å and 1 N at 2.58 Å", "spin_on_each_atom": {"HSE06": 0.002, "DD-PBE0": 0.003, "r²SCAN": 0.003, "PBEsol": 0.008}, "spin_in_its_sphere_in_HSE06": {"s": 0.001}, "isotropic_a_MHz": {"HSE06": -11.3, "DD-PBE0": -11.9, "r²SCAN": -10.8, "PBEsol": -15.2}, "axial_b_MHz": {"HSE06": -1.34, "DD-PBE0": -1.37, "r²SCAN": -1.34, "PBEsol": -1.54}, "principal_values_in_HSE06_MHz": [-14.0, -10.6, -9.37], "axis_of_b_in_HSE06": "0.94 0.08 0.32", "quadrupole_coupling_eQVzz/h_MHz": {"HSE06": -36.8, "DD-PBE0": -36.8, "r²SCAN": -36.0, "PBEsol": -36.2}, "η_in_HSE06": 0.92}, {"nucleus": "⁹¹Zr", "count": 1, "place_Å": "0.17 -1.29 3.54", "from_the_nearest_atom_with_the_most_spin_Å": 3.41, "neighbours": "7 O at 2.04 to 2.44 Å", "spin_on_each_atom": {"HSE06": 0.008, "DD-PBE0": 0.008, "r²SCAN": 0.009, "PBEsol": 0.011}, "spin_in_its_sphere_in_HSE06": {"s": 0.001, "p": 0.001, "d": 0.004}, "isotropic_a_MHz": {"HSE06": -7.06, "DD-PBE0": -7.14, "r²SCAN": -7.3, "PBEsol": -8.4}, "axial_b_MHz": {"HSE06": -1.59, "DD-PBE0": -1.64, "r²SCAN": -1.69, "PBEsol": -1.93}, "principal_values_in_HSE06_MHz": [-10.2, -5.53, -5.41], "axis_of_b_in_HSE06": "0.39 -0.23 0.89", "quadrupole_coupling_eQVzz/h_MHz": {"HSE06": -43.0, "DD-PBE0": -42.9, "r²SCAN": -42.2, "PBEsol": -41.8}, "η_in_HSE06": 0.7}], "agreement_between_methods": {"about": "Each is against HSE06. The overlap is 1 − Σ|s − s′|/Σ(|s| + |s′|) over all atoms, and is 1 where their spins are the same. The counts and the mean are over the shells above that have a principal value of 5 MHz or more in HSE06, and the mean is of the changes' sizes, in the principal value whose axis lies nearest to that of HSE06's largest. DD-PBE0 has nearly HSE06's share of exact exchange in this host, so their agreement is little test.", "DD-PBE0": {"overlap_of_the_atoms'_spins": 0.99, "shells_with_the_same_sign_of_a": "7 of 7", "same_strongest_shell": true, "mean_change_in_the_largest_principal_value_percent": 3}, "r²SCAN": {"overlap_of_the_atoms'_spins": 0.98, "shells_with_the_same_sign_of_a": "7 of 7", "same_strongest_shell": true, "mean_change_in_the_largest_principal_value_percent": 8}, "PBEsol": {"overlap_of_the_atoms'_spins": 0.93, "shells_with_the_same_sign_of_a": "7 of 7", "same_strongest_shell": true, "mean_change_in_the_largest_principal_value_percent": 18}}, "host_crystal": {"space_group": "P2_1/c", "primitive_cell_Å": ["5.1534 0.0000 -0.0098", "0.0000 5.2249 0.0000", "-0.8617 0.0000 5.2606"], "supercell_matrix": [[-1, -2, -1], [1, -2, 1], [-2, 1, 1]], "nearest_image_Å": 12.5}, "run_times": ["a rough start in PBEsol or PBEsol+U, an HSE06 relaxation, and the couplings in HSE06 and then in the three other methods, in VASP (144 atoms): 13,701 s on 16 vCPUs (AMD EPYC)."]}